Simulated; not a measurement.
{"formula": "Ti2O3", "space_group": "P-1", "property": "a calculation that gave no result", "of": {"calculation": "a search for hops in a learned potential", "settings": {"ion": "Ti", "by": "interstitial"}}, "method": {"name": "a search for hops in a learned potential, for the crystal as relaxed in r²SCAN+U (U = 1.4 eV on Ti)", "program": "UPET 0.3.1, and the DFT code"}, "notes": ["The remaining notes are on the crystal's structure and ground state.", "A real form can lie above another if it is made at high pressure or temperature. DFT can also misrank two forms, as r²SCAN puts rutile above anatase, and hcp Co above bcc.", "r²SCAN+U can choose the wrong magnetic order, or give one to a crystal that really has none.", "A U can give moments to a compound with one d electron that really has none, as it does the metal SrVO₃, and VO₂, whose ions really pair.", "With a U, an order of the d orbitals can distort a crystal far more than it really does."], "caution": "The crystal's structure or ground state is in some doubt; see the notes after the results.", "structure": {"cell": {"a": 5.151, "b": 5.219, "c": 5.5, "alpha": 118.08, "beta": 90.31, "gamma": 119.2}, "sites": [["Ti", "2i", 0.1432, 0.2901, 0.4471], ["Ti", "2i", 0.3527, 0.7088, 0.0561], ["O", "2i", 0.0566, 0.7963, 0.2407], ["O", "2i", 0.2418, 0.8114, 0.7491], ["O", "2i", 0.4601, 0.5027, 0.2542]], "relaxed_in": "r²SCAN+U (U = 1.4 eV on Ti)", "starting_structure": "a measured one from the Crystallography Open Database"}, "ground_state": {"method": "r²SCAN+U", "program": "dft", "energy_above_hull_meV_per_atom": 11, "magnetic_order": "antiferromagnetic", "kind_of_order_is_decided_in_this_method": false}, "notes_on_the_results": {"notes": ["No barrier is given for interstitial Ti, since the search in the learned potential failed to reach the saddle of a hop that may decide the barrier. So DFT had no sound path to calculate. The search ran in the learned potential PET-OMat, in a supercell of 80 atoms that repeats every 10.3 Å, with the crystal's lattice held. The interstitial and its saddles were then relaxed again in a cell of 320 atoms (15.1 Å), whose energies are given. The potential has no notion of charge. The interstitial can rest in several forms. Form A is at (0.00, 0.00, 0.00), with 6 O at 2.09 Å and 2 Ti at 2.45 Å. Form B, which is as low, is at (0.50, 0.00, 0.50), with 6 O at 2.09 Å and 2 Ti at 2.45 Å. Energies are counted from the interstitial's lowest form. The interstitial's lowest hops are one from form A to form B, in which 2 atoms move, but not in step, by 3.01 and 2.05 Å, with its saddle at 1.82 eV; one from form A to form B, in which 2 atoms move, but not in step, by 2.97 and 2.06 Å, at 1.84 eV; one from form A to form B, in which 2 atoms move, but not in step, by 2.97 and 2.05 Å, at 1.95 eV; one from form A to form B, in which 2 atoms move, but not in step, by 3.07 and 2.05 Å, at 1.95 eV; one from form A to form B, in which 2 atoms move, but not in step, by 2.98 and 2.06 Å, at 1.97 eV. Of 35 candidate hops, 7 were followed to a saddle, and 2 of those proved to be several hops in a row. As the potential relaxes them, without DFT, the hops that it followed to a saddle cross the crystal along [1 0 −1] at 1.82 eV, which is at best an upper limit. That figure doesn't count as a value. Halfway along, and roughly relaxed by the potential in the smaller cell, one hop whose saddle wasn't reached lies at 0.22 eV. The search broke down there, so that is no result. Its band had its highest image at 34.45 eV when given up, which is no result either. Every barrier, place, length and energy here, but the perfect crystal's, comes from structures that the learned potential relaxed and DFT didn't. Fixed settings of the search for hops, unless a run says otherwise: BFGS relaxes the defect's forms to 0.015 eV/Å or for 150 steps, whichever comes first. Each hop is first relaxed halfway along, in up to 5 of the roomiest ways past the atoms in between. Only hops that may bear on a barrier, and a few more, get a band, by one of those ways. Another way gets one only if its middle lies below that band's top, so a lower way can be missed. A band starts with 5 to 9 images between its ends, and has springs of 1 eV/Å² and the improved tangent. FIRE moves it to 0.3 eV/Å or for 25 steps, and then, with its top image climbing and looser limits for the others, to 0.04 eV/Å or for 80 steps. A band that passes a resting place is split there. A top image that hasn't settled is then moved on its own, by BFGS. A hop is given up if its ends relax to other places, if over 0.12 eV/Å is left on its top image, or if an atom jumps over 2.2 Å between images. In a larger cell BFGS relaxes each form and saddle to 0.01 eV/Å or for 110 steps, with a saddle kept from moving along its band. Any band still running 120 minutes into the search is stopped, and so is any relaxation at 180 minutes. Within one search, any second potential only recalculates the energies, with no atom moved, and its figures aren't given here.", "The remaining notes are on the crystal's structure and ground state.", "The crystal's structure is within 0.1 Å of space group C2/c.", "The crystal's relaxation began in space group R-3c with 10 atoms in the primitive cell, and didn't keep that symmetry.", "The crystal lies 11 meV per atom above another structure of this formula, one from OQMD in space group Immm.", "The magnetic order is undecided, since a last start reached a state below the one that is given, and no other orders were tried there.", "Relaxed from the opposed order's symmetrised structure and larger moments, the crystal reaches a state with parallel spins that lies 0.8 meV per Ti below the state that is given, with a gap of about 0.7 eV. So it would distort, and the values are the undistorted crystal's."]}, "run_times": {"this_calculation": ["The learned potential PET-OMat, relaxations and nudged elastic bands for an interstitial's hops, then single points of the smaller cell in MACE-MPA-0 (81 atoms, at least 7 paths, minima and saddles relaxed again with 321 atoms): 69 min on 16 vCPUs (AMD EPYC)."]}}